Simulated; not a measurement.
{"step": "C2H4* → 2 CH2*", "face": "θ-CuAl₂(101)", "about": "Part of a network of reactions for the thermal atomic layer deposition of CuAl2 on itself. The slab was cut from the crystal at rev-vdW-DF2's lattice (a = 6.044, c = 4.870 Å), and is 6.3 Å thick, with its lowest 42% of atoms held and Al and Cu outermost. In rev-vdW-DF2 its surface energy is 20% above that of the lowest face that was tried, (001), at chemical potentials midway between those of the film's equilibria with its two neighbouring solids. In rev-vdW-DF2's tests of this slab with Cl, CO and an adatom, a finer k-mesh than the energies' moved an energy of adsorption by up to 0.03 eV (2.5%), a wider cell (where the site was the same) by 0.01 eV (1.1%), and more held layers by 0.11 eV (10.4%), where the percentages are of those energies' mean size. By rev-vdW-DF2's static energies this ending would take up more Al even at the film's Al-poor limit, so a lone fragment here binds to a face that would probably be partly covered. The film is taken to be this form of the crystal, though it may grow in another, or be amorphous.", "method": "Plane-wave PAW DFT in our DFT code. rev-vdW-DF2 made the structures and vibrations, from starts that learned potentials proposed, and r²SCAN+rVV10, optB88-vdW and RPBE are single points on those structures. optB88-vdW is close kin to rev-vdW-DF2, so their agreement shows little, and RPBE has no dispersion, so it binds large fragments too weakly. A star marks what is adsorbed. Each fragment is alone in its cell on a clean face, where a film that grows is crowded and rough. Energies are electronic, with no zero-point energy unless they say so. The slab is Al48Cu24, with its lowest 30 atoms held, in a cell of 1.41 nm² by 22.5 Å, with a dipole correction. Its k-mesh is 2×2 shifted for structures and 3×3 shifted for energies, which are extrapolated from a Gaussian smearing of 0.2 eV. Each energy had a search for lower electronic states. rev-vdW-DF2's also tested for a magnet, and the other methods have spin only where it found one. Wavenumbers are with the slab held still, so by the reduced mass the stretch of a bond to one of its atoms is too low, by up to about half where that atom is much the lighter. Reactants and products are each at their lowest found, and apart, from runs that aren't among those timed here. Free molecules and solids were relaxed in rev-vdW-DF2 too, in cells and meshes of their own, and each method has one cutoff for them and the slab. Atoms count as bonded within 1.22 times the sum of their covalent radii plus 0.1 Å, and hollows of different stacking aren't told apart.", "search": "The learned potential PET-MAD began 18 scans and 40 guesses with the bonds half made, and refined the lowest, which it also tried at 24 other places. Another learned potential climbed from 32 copies of the lowest tops. DFT tried 1 of the lowest paths, and a lower one may exist. Moves between sites and conformers are taken to be faster than the step. One calculator jumped between all these structures, which is the likely cause of any warning on its trajectory's energy.", "known_errors": ["Against 15 barriers of small molecules on Ru, Rh, Ir and NiAl, derived from measurements (three are those of functionals that match molecular beams, one of them RPBE), the mean absolute error was 0.41 eV (46% of the mean size) in rev-vdW-DF2, 0.50 (55%) in r²SCAN+rVV10, 0.35 (39%) in optB88-vdW and 0.16 (18%) in RPBE. On average rev-vdW-DF2 put the 7 from the gas 0.56 eV (77%) too low, the 5 splittings on the surface 0.29 eV (31%) too low and the 3 recombinations 0.28 eV (22%) too high. In rev-vdW-DF2, 29 differences between them of over 0.2 eV (0.87 on average) were 58% off, and 86% had the right sign. So rev-vdW-DF2 missed our pass mark (0.2 eV and 25%, with differences under 50% off and 85% right in sign). RPBE met it. Trends between faces are barely tested. No measured case had a halogen, a precursor or a large ligand, or was on Mo or a silicide.", "A random 162 steps were searched again on PET-MAD alone, about three times as hard and from another seed. In rev-vdW-DF2 its top was over 0.1 eV lower (about 14% of a typical barrier) in 24, and that much higher in 11. Only 10 of the lower ones were converged saddles that lead to the products, and those were at most 0.5 eV lower.", "As a test of the program alone, VASP made r²SCAN+rVV10 single points on the same structures for 1099 steps of smaller fragments without spin. Its barriers differed from our DFT code's by a mean 0.004 eV (0.6% of their mean size), and by at most 0.03."], "outcome": "The top is a saddle that was converged on DFT's forces, with a negative curvature along its mode. DFT relaxations from its two sides gave the structures before and after it. Those could stop at 0.05 eV/Å, so either may be a shelf and no true minimum.", "top_above_the_reactants_eV": {"rev-vdW-DF2": 0.86, "r²SCAN+rVV10": 0.6, "optB88-vdW": 0.93, "RPBE": 0.87, "range": "0.33 eV, 40% of their mean size (0.33 eV without RPBE)"}, "top_above_the_free_molecule_eV": {"rev-vdW-DF2": 0.35, "r²SCAN+rVV10": -0.01, "optB88-vdW": 0.38, "RPBE": 0.97, "range": "0.98 eV, 229% of their mean size (0.39 eV without RPBE)", "signs": "too near zero to tell"}, "reaction_energy_eV": {"rev-vdW-DF2": 0.33, "r²SCAN+rVV10": 0.13, "optB88-vdW": 0.36, "RPBE": 0.41, "range": "0.28 eV, 91% of their mean size (0.23 eV without RPBE)", "signs": "agree"}, "rates": {"about": "By transition-state theory, at kT/h over the highest in free energy of the top and the two sides, with no tunnelling, diffusion or count of equivalent paths. Where two fragments meet, a constant is per site, and is to be multiplied by both coverages. The adsorbate's atoms vibrate harmonically on a rigid slab, with imaginary modes and those under 50 cm⁻¹ raised to that, which understates the entropy of what is loosely bound.", "°C": [200, 300, 400], "forward": {"rev-vdW-DF2_zero_point_change_to_the_top_eV": -0.06, "rev-vdW-DF2_prefactor_over_the_top_at_300_°C_per_s": "4.2e+12", "log10_rate_constant_per_s": {"rev-vdW-DF2": [4.0, 5.6, 6.7], "r²SCAN+rVV10": [6.8, 7.9, 8.6], "optB88-vdW": [3.3, 5.0, 6.2], "RPBE": [3.9, 5.5, 6.6], "range": [3.5, 2.9, 2.4], "range_without_RPBE": [3.5, 2.9, 2.4]}}, "backward": {"rev-vdW-DF2_zero_point_change_to_the_top_eV": 0.05, "rev-vdW-DF2_prefactor_over_the_top_at_300_°C_per_s": "7.6e+12", "log10_rate_constant_per_s": {"rev-vdW-DF2": [6.7, 7.8, 8.5], "r²SCAN+rVV10": [7.4, 8.3, 9.0], "optB88-vdW": [6.2, 7.4, 8.2], "RPBE": [7.4, 8.3, 9.0], "range": [1.2, 0.9, 0.8], "range_without_RPBE": [1.2, 0.9, 0.8]}}, "from_the_gas": {"about": "Of an ideal gas that is trapped at every collision, and then either leaves or takes this step, on 15 sites a nm².", "collisions_per_site_and_s_at_10_Pa": [15000.0, 14000.0, 13000.0], "log10_chance_per_collision": {"rev-vdW-DF2": [-7.3, -6.6, -6.1], "r²SCAN+rVV10": [-3.5, -3.5, -3.4], "optB88-vdW": [-7.6, -6.9, -6.3], "RPBE": [-13.9, -12.0, -10.7], "range": [10.4, 8.5, 7.3], "range_without_RPBE": [4.1, 3.4, 2.9]}}}, "in_rev-vdW-DF2": {"apart": {"C2H4*": "C to 1 Al (×2)", "CH2*": "C to 2 Al and 1 Cu"}, "along_the_path": {"before": {"eV_against_the_top_on_the_structures_mesh": -0.68, "parting_C1–C4_Å": 1.47, "bonded": "C to 1 Al and 1 Cu; C to 1 Cu"}, "top": {"eV_against_the_top_on_the_structures_mesh": 0.0, "parting_C1–C4_Å": 2.29, "bonded": "C to 1 Al and 1 Cu (×2)"}, "after": {"eV_against_the_top_on_the_structures_mesh": -0.01, "parting_C1–C4_Å": 2.54, "bonded": "C to 1 Al and 1 Cu (×2)"}}, "at_the_top": {"bonds_to_the_slab_Å": {"C1–Al(s)": [2.01], "C1–Cu(s)": [2.02], "C4–Cu(s)": [2.0], "C4–Al(s)": [2.01]}, "own_bonds_Å": {"C1–H2": 1.1, "C1–H3": 1.1, "C4–H5": 1.1, "C4–H6": 1.1}, "bader_charge_e": -1.45, "bader_charges_e": {"C1": -0.79, "H2": 0.03, "H3": 0.03, "C4": -0.79, "H5": 0.03, "H6": 0.04}, "work_function_eV": {"clean": 4.6, "with_it": 4.39}, "d_band_centre_of_the_bonded_atoms_when_clean_eV": -3.3, "largest_move_of_a_slab_atom_Å": 0.25, "wavenumbers_cm-1": "103 143 146 345 452 504 584 606 812 822 849 895 1320 1334 2979 2988 3056 3067", "structure_Å": "C1 0.00 0.00 1.40; H2 -0.64 -0.50 2.14; H3 0.77 0.60 1.90; C4 1.45 -1.77 1.38; H5 2.24 -1.17 1.83; H6 0.85 -2.27 2.14; Cu(s) 0.50 -1.07 -0.24; Al(s) -0.96 1.05 -0.02; Al(s) 2.09 -3.04 -0.04"}}, "notes": ["No barrier was sought between the gas and its adsorbed state."], "doubts": ["Some of these results are doubtful; see the notes after them."], "notes_on_the_results": {"doubts": ["On a rigid slab the saddle has no imaginary mode, so its lowest one is left out of the rates."]}, "run_times": ["a search for a fragment's poses with the learned potential PET-MAD (78 atoms): 119 s on 16 vCPUs (AMD EPYC).", "a search for a step's saddles with the learned potential PET-MAD (78 atoms): 327 s on 16 vCPUs (Intel Xeon).", "rev-vdW-DF2 search for a saddle and its ends in our DFT code, with the learned potential PET-MAD choosing the steps, 2 runs (78 atoms): 244 to 316 s each on 16 vCPUs (AMD EPYC).", "rev-vdW-DF2 relaxation of a slab in our DFT code (72 atoms): 53 s on 16 vCPUs (Intel Xeon).", "rev-vdW-DF2 single point on a slab in our DFT code, with a search for lower electronic states, 3 runs (72 to 78 atoms): 18 to 276 s each on 16 vCPUs (AMD EPYC, Intel Xeon).", "r²SCAN+rVV10 single point on a slab in our DFT code, with a search for lower electronic states, 2 runs (72 to 78 atoms): 152 to 177 s each on 16 vCPUs (Intel Xeon).", "optB88-vdW single point on a slab in our DFT code, with a search for lower electronic states, 2 runs (72 to 78 atoms): 28 to 144 s each on 16 vCPUs (AMD EPYC, Intel Xeon).", "RPBE single point on a slab in our DFT code, with a search for lower electronic states, 2 runs (72 to 78 atoms): 21 to 50 s each on 16 vCPUs (AMD EPYC, Intel Xeon).", "searches for saddles and their ends with a learned potential, and not DFT (78 atoms): 8 s on one shared H100.", "rev-vdW-DF2 force constants of an adsorbate by finite differences in our DFT code (78 atoms): 456 s on 16 vCPUs (Intel Xeon)."]}